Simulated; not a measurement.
{"formula": "PoO2", "space_group": "Fm-3m", "property": "refractive index and optical absorption", "method": {"name": "r²SCAN by independent particles, moved to HSE06's gap, without excitons, local fields, phonons or spin–orbit coupling", "program": "dft", "known_error": "In our tests on 54 crystals with direct gaps over 1.2 eV, it missed the refractive index measured below the gap by 3% on average, while Abbe numbers were about a quarter too high, and absorption near the edge was often only half the measured."}, "notes": ["The onsets share the error of HSE06's gap. We have no test against measurement on compounds of Po or At, and in our tests on 56 of Tl, Pb or Bi, HSE06 without spin–orbit coupling missed the measured gap by 0.5 eV on average, and was usually too wide.", "Coordinates of k are in the reciprocal axes of the conventional cell.", "The remaining notes are on the crystal's structure and ground state.", "A real form can lie above another if it is made at high pressure or temperature. DFT can also misrank two forms, as r²SCAN puts rutile above anatase, and hcp Co above bcc.", "Nearly all the compounds of Po from which the hull is built are copies of like elements' compounds, so a missing competing phase is likelier than usual.", "Without spin–orbit coupling, the gap in r²SCAN of a compound of Pb, Bi or Po can be far wider than the real one, as it is in PbTe and Bi₂Te₃.", "With spin–orbit coupling a gap in r²SCAN is usually too narrow, so it needn't be nearer the real one than the gap without."], "caution": "Some of these results are doubtful; see the notes after them.", "values": {"refractive_index_at_long_wavelengths": 2.61, "electronic_permittivity": 6.84, "refractive_index_at_589_nm": 2.74, "abbe_number": 17, "onset_of_direct_absorption_at_1_per_μm_eV": 4.19, "onset_above_band_gap_eV": 1.61, "onset_of_direct_absorption_at_10_per_μm_eV": 4.21, "direct_absorption_at_589_nm_per_μm": 0, "efficiency_of_an_ideal_solar_cell_0.5_μm_thick_by_direct_absorption_percent": 0.0}, "structure": {"cell": {"a": 5.453}, "sites": [["Po", "4a", 0, 0, 0], ["O", "8c", 0.25, 0.25, 0.25]], "relaxed_in": "r²SCAN", "starting_structure": "a measured one from the Crystallography Open Database"}, "ground_state": {"method": "r²SCAN", "program": "dft", "energy_above_hull_meV_per_atom": 73, "magnetic_order": "none"}, "notes_on_the_results": {"notes": ["Every transition is moved up by 0.81 eV, which makes the least direct gap 4.19 eV, as in HSE06. The band gap in HSE06 is 2.58 eV, and without phonons nothing is absorbed between the two.", "The transition across r²SCAN's least direct gap, at a point near k = (0.71, 0, 0), is allowed: its Kane energy 2|p|²/m is 8.62 eV, as a mean over polarisations. That is summed over the 2 transitions within about 0.03 eV of the lowest.", "Up to 11 eV, the mean ε₂, smoothed, has peaks of 10 at 5.1 eV, 10 at 6.3 eV, 15 at 8.6 eV and 3.4 at 9.7 eV.", "Sunlight (AM1.5G) offers 5.2 mA/cm² above the band gap of 2.58 eV, of which a film 500 nm thick on a mirror, with no reflection at its front, absorbs 0.0 by direct transitions. With only the radiative loss of a perfect absorber with that gap, a film's efficiency would be 0.0%. With so indirect a gap a real film also absorbs with a phonon's help, as silicon does, and could be far more efficient.", "Spin–orbit coupling, which is left out, narrows the least direct gap by 0.52 eV, and may move the onsets by as much. A solar cell's efficiency could be far from this one.", "The remaining notes are on the crystal's structure and ground state.", "Its volume ends 9% smaller than in the measured structure from which it began, which is beyond the usual error.", "The crystal lies 73 meV per atom above another structure of this formula, one built by analogy with a form of TeO₂, in space group Pbca."]}, "run_times": {"this_property": ["HSE06 single point with band energies (3 atoms, 6×6×6 k-mesh, bands at 2 k-points): 9 s on 16 vCPUs (AMD EPYC).", "r²SCAN single point with independent-particle optics, 2 runs (3 atoms, 432 k-points): 3 s (1 k-point for the optics, 6 empty bands) and 6 s (10 empty bands) on 4 vCPUs (AMD EPYC).", "Together these used 3.0 vCPU-minutes."]}}